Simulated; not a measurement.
{"formula": "SrGeTeO6", "space_group": "P-31c", "property": "spin–orbit splittings at the band edges", "method": {"name": "r²SCAN with spin–orbit coupling", "program": "dft", "known_error": "In our tests on 11 semiconductors with no atom heavier than tellurium, r²SCAN's split-off energies were typically 5% under the measured ones (in Carrier and Wei, arXiv:cond-mat/0403409), while its gaps are usually too narrow, and its spin splittings have had only one test against measurement (Sakano et al., arXiv:1205.3005)."}, "notes": ["The bands, and so the gap, were made self-consistent with spin–orbit coupling, with no atom moved.", "The crystal has an inversion, which with time reversal keeps every level twofold, so no band's spins are split.", "Coordinates of k are in the reciprocal axes of the conventional cell.", "The remaining notes are on the crystal's structure and ground state.", "The gap in r²SCAN is typically 20 to 30% too narrow, by our tests."], "structure": {"cell": {"a": 5.079, "c": 10.883}, "sites": [["Sr", "2b", 0, 0, 0], ["Ge", "2c", "1/3", "2/3", 0.25], ["Te", "2d", "2/3", "1/3", 0.25], ["O", "12i", 0.0041, 0.3823, 0.1511]], "relaxed_in": "r²SCAN", "starting_structure": "a calculated one from the Alexandria database"}, "values": {"r²SCAN_gap_without_the_coupling_eV": 4.01, "r²SCAN_gap_with_the_coupling_eV": 4.01, "valence_top_at": "near k = (0.19, 0.19, 0.33)", "conduction_bottom_at": "Γ", "valence_spin_splitting_meV": 0, "valence_spin_splitting_coefficient_α_eV_Å": 0, "conduction_spin_splitting_meV": 0, "conduction_spin_splitting_coefficient_α_eV_Å": 0}, "ground_state": {"method": "r²SCAN", "program": "dft", "energy_above_hull_meV_per_atom": 0, "magnetic_order": "none"}, "notes_on_the_results": {"notes": ["Without the coupling, neither edge is a threefold level that lies clear of the other bands, so no split-off energy is given."]}, "run_times": {"this_property": ["r²SCAN+SOC single point with band energies (18 atoms, 48 k-points, with a search for the band edges over many further k-points): 15 s on 16 vCPUs (AMD EPYC)."]}}